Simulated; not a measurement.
{"formula": "C17H12O4", "space_group": "P-1", "property": "orbital make-up of the electronic states", "method": {"name": "r²SCAN+rVV10, with Löwdin's projections of the states", "program": "our DFT code", "known_error": "In our tests on 61 crystals, our DFT code and VASP agreed within 0.05 eV on a centre and 1 point on a share nine times in ten, but another choice of orbitals often changes a share by 10 to 60% of itself, and typically moves a centre by 0.1 eV, or by 0.3 for an early metal's d and 0.7 for a metal's p."}, "notes": ["Our DFT code projects the states on free atoms' orbitals, made orthogonal by Löwdin's method, and our own script averages over energy, so counts and shares are approximate.", "A shell's centre is the mean energy of the middle 80% of its filled states, over all its element's atoms, and its marks are the means around their 10% and 90% points. Its count includes its share of the bonds, so a formally empty shell has one too.", "What a shell has below the lowest energy that is counted, as in the 2s bands of N, O and F, is left out, so its count can be short.", "Energies are from the valence-band top, and states are counted down to −12 eV. A shell may have gaps between its marks, so its centre is a mean and needn't be a level. Weight in a distant band can pull a mark far out, and the centre too.", "The shares of the highest filled and the lowest empty state are means over any states that are degenerate with them. Those within 0.3 eV can differ, since a flatter band nearby can outweigh that state.", "The rest of the states lies in shells that aren't named, such as most elements' outer s, or in no orbital, as between the atoms.", "The remaining notes are on the crystal's structure and ground state.", "In a crystal of molecules, the gap in r²SCAN+rVV10 was typically 35 to 45% narrower than by G₀W₀ in our tests."], "values": {"filled_shells": {"C 2p": {"electrons_per_atom": 2.7, "centre_eV": -4.77, "lower_mark_eV": -9.5, "upper_mark_eV": -0.9}, "H 1s": {"electrons_per_atom": 0.7, "centre_eV": -5.46, "lower_mark_eV": -10.0, "upper_mark_eV": -2.8}, "O 2p": {"electrons_per_atom": 4.5, "centre_eV": -3.9, "lower_mark_eV": -8.3, "upper_mark_eV": -0.6}}, "shares_within_0.3_eV_of_the_valence_band_top_percent": {"C 2p": 78, "O 2p": 18, "H 1s": 4, "the rest": 1}, "shares_within_0.3_eV_of_the_conduction_band_bottom_percent": {"C 2p": 79, "O 2p": 17, "the rest": 4}, "shares_of_the_highest_filled_state_percent": {"C 2p": 83, "O 2p": 13, "H 1s": 4, "the rest": 1}, "shares_of_the_lowest_empty_state_percent": {"C 2p": 80, "O 2p": 16, "the rest": 4}}, "structure": {"cell": {"a": 7.283, "b": 9.642, "c": 11.284, "alpha": 63.88, "beta": 77.18, "gamma": 63.06}, "sites": [["C", "2i", 0.1018, 0.3777, 0.3737], ["C", "2i", 0.106, 0.272, 0.5063], ["C", "2i", 0.2377, 0.4569, 0.323], ["C", "2i", 0.2404, 0.2504, 0.5902], ["C", "2i", 0.2415, 0.1452, 0.7316], ["C", "2i", 0.2442, 0.1542, 0.9365], ["C", "2i", 0.2506, 0.9, 0.9288], ["C", "2i", 0.253, 0.984, 0.7869], ["C", "2i", 0.247, 0.9921, 1.0034], ["C", "2i", 0.2468, 0.2447, 0.0053], ["C", "2i", 0.2518, 0.9183, 0.1416], ["C", "2i", 0.2493, 0.1676, 0.1423], ["C", "2i", 0.2518, 0.0061, 0.2104], ["C", "2i", 0.2565, 0.4133, 0.9378], ["C", "2i", 0.2822, 0.8842, 0.7086], ["C", "2i", 0.3738, 0.434, 0.4059], ["C", "2i", 0.3719, 0.3345, 0.5395], ["H", "2i", 0.0002, 0.7894, 0.4537], ["H", "2i", 0.0101, 0.5991, 0.6897], ["H", "2i", 0.14, 0.8745, 0.7046], ["H", "2i", 0.2381, 0.5361, 0.2188], ["H", "2i", 0.2389, 0.5931, 0.9798], ["H", "2i", 0.2528, 0.2354, 0.1963], ["H", "2i", 0.2574, 0.7913, 0.1908], ["H", "2i", 0.2562, 0.9503, 0.3173], ["H", "2i", 0.3377, 0.9378, 0.6081], ["H", "2i", 0.3927, 0.7547, 0.7572], ["H", "2i", 0.4835, 0.4915, 0.3649], ["H", "2i", 0.4724, 0.32, 0.6057], ["O", "2i", 0.2205, 0.4851, 0.0224], ["O", "2i", 0.2368, 0.2285, 0.8035], ["O", "2i", 0.2564, 0.7544, 0.9872], ["O", "2i", 0.2953, 0.4774, 0.8209]], "relaxed_in": "r²SCAN+rVV10", "starting_structure": "a measured one from the Crystallography Open Database"}, "ground_state": {"method": "r²SCAN+rVV10", "program": "our DFT code", "energy_above_hull_meV_per_atom": 208, "magnetic_order": "none"}, "notes_on_the_results": {"notes": ["The remaining notes are on the crystal's structure and ground state.", "Its volume ends 6% smaller than in the measured structure from which it began. The calculation leaves out thermal and zero-point expansion."]}, "run_times": {"this_property": ["Our DFT code, r²SCAN+rVV10 single point with density of states (66 atoms, 48 k-points, 378-point k-mesh for the density of states): 4.5 min on 16 vCPUs (AMD EPYC)."]}}